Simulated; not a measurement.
{"formula": "Cu3Te2", "space_group": "P-42_1m", "property": "band gap", "method": {"name": "HSE06, without phonons or spin–orbit coupling", "program": "dft", "known_error": "In our tests HSE06 closed several narrow gaps, of up to 0.3 eV, and an optical one of 0.75 eV. A zero can also be false where the real crystal has a lower symmetry."}, "notes": ["The calculation keeps the crystal's symmetry, so it could miss a gap that needs orbitals or charges to order, or atoms to pair."], "structure": {"cell": {"a": 6.559, "c": 4.749}, "sites": [["Cu", "2a", 0, 0, 0], ["Cu", "4e", 0.1424, 0.6424, 0.2188], ["Te", "4e", 0.2614, 0.7614, 0.7208]], "relaxed_in": "r²SCAN", "starting_structure": "a calculated one from the Alexandria database"}, "values": {"band_gap_eV": 0.0, "band_gap_with_spin_orbit_eV": null}, "ground_state": {"method": "r²SCAN", "program": "dft", "energy_above_hull_meV_per_atom": 12, "band_gap_eV": 0.0, "band_gap_with_spin_orbit_eV": 0.0, "magnetic_order": "none"}, "notes_on_the_results": {"notes": ["HSE06 with spin–orbit coupling wasn't run, since so plain a metal would have no gap with it either.", "The remaining notes are on the crystal's structure and ground state.", "An estimate puts this formula's other structure higher. It rests on a stored DFT result in the DFT code's r²SCAN+rVV10, shifted by a fit to the scale of the DFT code's r²SCAN. Only the shift depends on a structure that a learned potential relaxed."]}, "run_times": {"this_property": ["HSE06 single point with band energies (10 atoms, 64 k-points, bands at 4 k-points): 37 s on 16 vCPUs (AMD EPYC).", "HSE06 single point (10 atoms, 64 k-points): 23 s on 16 vCPUs (AMD EPYC).", "Together these used 16 vCPU-minutes."]}}